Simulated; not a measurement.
{"formula": "UO2", "space_group": "Fm-3m", "property": "relaxed structure and ground state", "method": {"name": "r²SCAN+D3", "program": "dft", "in_general": "The crystal is relaxed with density functional theory in a plane-wave PAW code, using r²SCAN+D3, with spin. That is r²SCAN, a meta-GGA functional, with the D3(BJ) correction for dispersion forces. DFT starts from a learned potential's guess (PET-MAD or PET-OMat) where that lies near the starting structure, and from the starting structure too where the guess goes far. A few collinear magnetic orders are tried wherever a moment survives, and the relaxation keeps the starting symmetry unless such an order lowers it. All this is at 0 K, for perfectly ordered crystals, without zero-point energy, spin–orbit coupling or a Hubbard U. D3 adds an attraction between pairs of atoms, whose strength goes by their elements and their numbers of neighbours. It is used with Becke–Johnson damping and without its three-body term. D4 has one, but its pair terms differ too, since they depend on charges and have other fitted numbers. In the binding between layers, chains or molecules, that difference outweighed the triples in about half of 38 crystals that we compared. For some elements the pairs' strength can change abruptly with the number of neighbours, which put steps of up to 75 meV per atom in the energies of their measured crystals as we scaled the cells. Such steps turned up with Cr, Mn, Fe, Co, Ni, Ge, Mo, Tc, Ru, Pd, In, Sn, W, Re, Tl and Pb, though seldom with some of them.", "caveats": ["The moments on uranium are the spins alone, without the orbital moment, which opposes the spin and is usually as large or larger. The real moments on uranium, and their order, may be quite different, or they may vanish."]}, "notes": ["A partly filled 5f shell has several states in r²SCAN, and a calculation can end in one that is up to 0.1 eV per atom above the lowest, with another gap and another ranking of the magnetic orders.", "The moments on uranium are the spins alone, without the orbital moment, which opposes the spin and is usually as large or larger. The real moments on uranium, and their order, may be quite different, or they may vanish.", "Uranium has no stable isotope, so this crystal is radioactive."], "caution": "Some of these results are doubtful; see the notes after them.", "values": {"volume_Å3_per_atom": 13.53, "density_g_per_cm3": 11.05, "formation_energy_eV_per_atom": -3.665, "band_gap_eV": 0.4, "least_direct_gap_eV": 0.45, "magnetic_order": "antiferromagnetic", "net_spin_moment_μB_per_formula_unit": 0.0, "largest_atomic_spin_moment_μB": 1.66}, "structure": {"cell": {"a": 5.455}, "sites": [["U", "4a", 0, 0, 0], ["O", "8c", 0.25, 0.25, 0.25]], "relaxed_in": "r²SCAN+D3", "starting_structure": "a measured one from the Crystallography Open Database", "before_relaxation": {"space_group": "Fm-3m", "cell": {"a": 5.468}, "sites": [["U", "4a", 0, 0, 0], ["O", "8c", 0.25, 0.25, 0.25]]}}, "measured": ["Measured at an unlisted temperature: a = 5.468 Å (Wyckoff, Crystal Structures, volume 1, 1963; COD 9009049). The relaxed volume is 0.7% smaller."], "notes_on_the_results": {"notes": ["Relaxed UO₂: space group Fm-3m, 3 atoms in the primitive cell, 13.53 Å³ per atom, 11.05 g/cm³", "Neighbours: U has 8 O at 2.36 Å [UO₈ cube]. O has 4 U at 2.36 Å. The shortest U–U distance is 3.86 Å.", "Formation energy: −3.665 eV per atom, from α-U (space group Cmcm) and O₂ molecules.", "Magnetism: antiferromagnetic, with no net moment. Spins are opposed in half of the U–U pairs at 3.86 Å and in all at 5.45 Å. The spins form alternating (111) layers, 3.1 Å apart. The moments within atomic spheres, whose radii are about 0.4 of each atom's shortest bond and so grow with it, are U ±1.66, O ±0.03 μB.", "This is the lowest state found from 22 collinear starts. On one structure close to the final one, rougher runs with fewer k-points give the states these energies in meV per U, by the share of U–U pairs that are opposed: this order (none at 3.76 Å, half at 3.86 Å and all at 5.45 Å), −10.7; all at 3.76 Å, half at 3.86 Å and none at 5.45 Å, −3.9; parallel, 0; none at 3.76 Å, all at 3.86 Å and none at 5.45 Å, +14.2. With each relaxed and with the full k-points, this state lies 9.0 meV per U below parallel spins. The list leaves out further states, from +58 up.", "The starting symmetry leaves electrons in a partly filled degenerate level, so strains that split it were tried too, and led to this state.", "Parallel spins gain 232 meV per U on leaving the crystal's symmetry, under which the electrons share a degenerate level's orbitals equally. That comes from filling some of those orbitals rather than others, together with the distortion, and mostly from the filling if the atoms hardly move. The comparison of the orders allows for it.", "Spin–orbit coupling, which is left out here, splits an f shell's levels by itself, so the real crystal may have no such gain and no such distortion.", "That distortion strains the crystal by up to 2.5% and shifts atoms by up to 0.02 Å, which is averaged out in the structure above. Before that averaging, U has 8 O (4 at 2.31 and 4 at 2.41 Å).", "Band gap (r²SCAN+D3): 0.40 eV, indirect. The least direct gap is 0.45 eV. That is in the zone of the magnetic cell, which is twice as large as the crystal's primitive cell and folds its bands. But r²SCAN puts the filled 5f levels of uranium too high and the empty ones too low, so the real gap may be much wider, as it was by 1.5 to 2 eV in our tests of three dioxides."], "on_the_method": {"caveats": ["The least direct gap is 0.45 eV. That is in the zone of the magnetic cell, which is twice as large as the crystal's primitive cell and folds its bands. But r²SCAN puts the filled 5f levels of uranium too high and the empty ones too low, so the real gap may be much wider, as it was by 1.5 to 2 eV in our tests of three dioxides."]}}, "run_times": {"this_calculation": ["r²SCAN+D3 single point, 30 runs: from 1 s (3 atoms, 432 k-points, light settings) to 86 s (6 atoms, 512 k-points, spin-polarised) on 4 vCPUs (AMD EPYC), summing to 8.2 min.", "r²SCAN+D3 single point (6 atoms, 512 k-points, spin-polarised): 80 s on 16 vCPUs (AMD EPYC).", "r²SCAN+D3 relaxation, 5 runs (spin-polarised): from 16 s (3 atoms, 1,024 k-points, 6 steps) to 65 s (3 atoms, 8×8×8 k-mesh, 10 steps) on 4 vCPUs (AMD EPYC), summing to 3.3 min.", "r²SCAN+D3 relaxation, 5 runs (spin-polarised): from 11 s (12 atoms, 147 k-points, 4 steps) to 3.1 min (6 atoms, 256 k-points, 11 steps) on 16 vCPUs, summing to 5.9 min.", "r²SCAN+D3 relaxation, with its SCF unconverged (6 atoms, 256 k-points, spin-polarised): 20 s on 16 vCPUs (AMD EPYC).", "r²SCAN+D3 single point with band energies (6 atoms, 500 k-points, bands at 393 k-points, spin-polarised): 12 s on 16 vCPUs (AMD EPYC).", "r²SCAN+D3 single point with band energies, 2 runs (6 atoms, 500 k-points, spin-polarised): 23 s (bands at 32 k-points) and 24 s (bands at 30 k-points) on 4 vCPUs (AMD EPYC).", "s-dftd3, D3 dispersion energies at several volumes (3 atoms): 1 s on 4 vCPUs (Intel Xeon).", "Together these used 2.9 vCPU-hours."]}}